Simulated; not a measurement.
{"formula": "Sr2PtTiO6", "space_group": "I4/m", "property": "lattice thermal conductivity", "of": {"temperature_K": 300}, "method": {"name": "harmonic phonons by finite displacements in r²SCAN", "program": "Our DFT code for the forces and phonopy 4.13 for the interpolation, with our own scripts for the force constants and sums", "known_error": "In our tests of r²SCAN, 11 of 136 crystals with a measured structure had an imaginary mode, and in 7 crystals whose lowest mode was at 20i to 73i cm⁻¹, VASP's lay within 9 cm⁻¹ of it."}, "notes": ["The values leave out spin–orbit coupling.", "The remaining notes are on the crystal's structure and ground state.", "In our tests on compounds of Rh, Ir, Pd, Pt or Au with oxygen or a halogen, the gap in r²SCAN was typically 30 to 50% narrower than HSE06's, which may itself be too wide.", "With spin–orbit coupling a gap in r²SCAN is usually too narrow, so it needn't be nearer the real one than the gap without."], "values": {"conductivity_W_per_m_K": null}, "structure": {"cell": {"a": 5.528, "c": 7.913}, "sites": [["Sr", "4d", 0, 0.5, 0.25], ["Pt", "2a", 0, 0, 0], ["Ti", "2b", 0, 0, 0.5], ["O", "4e", 0, 0, 0.2531], ["O", "8h", 0.2193, 0.2879, 0]], "relaxed_in": "r²SCAN", "starting_structure": "a calculated one, made by putting other elements into a structure from the Materials Project or the Crystallography Open Database and relaxing it with the learned potential PET-OMat"}, "ground_state": {"method": "r²SCAN", "program": "our DFT code", "energy_above_hull_meV_per_atom": 0, "magnetic_order": "none"}, "notes_on_the_results": {"notes": ["No conductivity was calculated, since the Boltzmann equation needs every phonon to be real.", "There are imaginary modes at 2 of the 4 wavevectors that were calculated. The lowest calculated mode is 28i cm⁻¹ at Γ. It has 96% of its kinetic energy on O. O moves furthest. So the crystal would distort at 0 K, unless zero-point motion prevents it. Heat can make such a structure stable, which harmonic phonons can't show. The interpolation between the waves goes down to 39i cm⁻¹, which may be its own error."]}, "run_times": {"this_property": ["Our DFT code, r²SCAN single point, 13 runs (10 atoms, 6×6×6 k-mesh): 11 to 35 s each on 4 vCPUs (AMD EPYC), summing to 6.7 min.", "Our DFT code, r²SCAN single point, 34 runs (20 atoms, 108 k-points): 14 to 20 s each on 16 vCPUs (AMD EPYC), summing to 9.2 min.", "Our DFT code, r²SCAN DFPT permittivity and Born charges with their ground state (10 atoms, 6×6×6 k-mesh, further k-points of its own for the field's response): 18 s on 16 vCPUs (AMD EPYC).", "phonopy, phonon spectrum and thermal properties from given force constants (10 atoms): 5 s on 4 vCPUs (Intel Xeon).", "phonopy, phonon density of states from given force constants (10 atoms): 2 s on 4 vCPUs (Intel Xeon).", "Together these used 3.0 vCPU-hours."]}}